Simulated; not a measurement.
{"formula": "IrZn2Ga", "space_group": "P6_3/mmc", "property": "orbital make-up of the electronic states", "method": {"name": "r²SCAN, with Löwdin's projections of the states", "program": "our DFT code", "known_error": "In our tests on 61 crystals, our DFT code and VASP agreed within 0.05 eV on a centre and 1 point on a share nine times in ten, but another choice of orbitals often changes a share by 10 to 60% of itself, and typically moves a centre by 0.1 eV, or by 0.3 for an early metal's d and 0.7 for a metal's p."}, "notes": ["Our DFT code projects the states on free atoms' orbitals, made orthogonal by Löwdin's method, and our own script averages over energy, so counts and shares are approximate.", "A shell's centre is the mean energy of the middle 80% of its filled states, over all its element's atoms, and its marks are the means around their 10% and 90% points. Its count includes its share of the bonds, so a formally empty shell has one too.", "In our tests against measurement (in arXiv:1505.05245 and arXiv:2007.11150), r²SCAN put the d states of Zn and Cd 1.6 to 3.2 eV too high.", "Energies are from the Fermi level, and states are counted down to −12 eV, or −17 for Zn 3d, Ga 4s and Ga 4p. A shell may have gaps between its marks, so its centre is a mean and needn't be a level. Weight in a distant band can pull a mark far out, and the centre too.", "Densities of states are of both spins, and are converged to about 5%, except beside narrow peaks and in dips. Those at the Fermi level are averaged over about 0.1 eV, so beside a steep edge they take in its tail.", "The rest of the states lies in shells that aren't named, such as most elements' outer s, or in no orbital, as between the atoms. Most metals' empty p shells aren't projected on, so their neighbours' counts and shares take in part of that weight.", "These states are calculated without spin–orbit coupling, which would split Ir 5d."], "values": {"filled_shells": {"Ir 5d": {"electrons_per_atom": 8.4, "centre_eV": -2.9, "lower_mark_eV": -5.5, "upper_mark_eV": -1.3}, "Zn 3d": {"electrons_per_atom": 10.0, "centre_eV": -7.32, "lower_mark_eV": -7.7, "upper_mark_eV": -6.7}, "Ga 4s": {"electrons_per_atom": 1.4, "centre_eV": -7.11, "lower_mark_eV": -9.7, "upper_mark_eV": -2.6}, "Ga 4p": {"electrons_per_atom": 2.6, "centre_eV": -4.08, "lower_mark_eV": -7.9, "upper_mark_eV": -0.6}}, "states_at_the_fermi_level_per_eV_per_atom": 0.46, "mean_states_per_eV_per_atom_in_ranges_from_the_fermi_level": {"−1.5 to 0 eV": 0.38, "−0.3 to 0 eV": 0.45, "0 to 0.3 eV": 0.4, "0 to 1.5 eV": 0.24}, "shares_at_the_fermi_level_percent": {"Ir 5d": 33, "Ga 4p": 32, "Ga 4s": 4, "Zn 3d": 1, "the rest": 30}, "states_at_the_fermi_level_per_eV_per_atom_of_its_element": {"Ir 5d": 0.6, "Zn 3d": 0.013, "Ga 4s": 0.067, "Ga 4p": 0.58}}, "structure": {"cell": {"a": 4.205, "c": 8.02}, "sites": [["Ir", "2c", "1/3", "2/3", 0.25], ["Zn", "4f", "1/3", "2/3", 0.5742], ["Ga", "2b", 0, 0, 0.25]], "relaxed_in": "r²SCAN", "starting_structure": "a calculated one from the Alexandria database"}, "ground_state": {"method": "r²SCAN", "program": "our DFT code", "energy_above_hull_meV_per_atom": 28, "magnetic_order": "none"}, "notes_on_the_results": {"notes": ["Within 1.5 eV of the Fermi level the density of states, per eV and atom and averaged over about 0.1 eV, is highest (0.47) at −0.05 eV. Within 1.5 eV of the Fermi level it is lowest (0.12) at the upper end of that range."]}, "run_times": {"this_property": ["Our DFT code, r²SCAN single point with density of states (8 atoms, 500 k-points, 2,592-point k-mesh for the density of states): 40 s on 4 vCPUs (AMD EPYC)."]}}